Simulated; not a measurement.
{"what": "Modifying a surface, as before an etch: added Br, on a rearranged form of bare C54-TiSi₂(001)", "coverage": "24 Br atoms in the cell, which is 15.3 per nm², or 3 for each (1×1) cell of the unreconstructed face", "series": "The coverage changes, through 1, 6, 8, 12, 18 and 24 in the cell.", "method": "Plane-wave PAW DFT in our DFT code, with a smooth cutoff centred on 570 eV, a Γ-centred 3×3 mesh, a dipole correction, and Gaussian smearing of 0.2 eV, extrapolated to zero. Slabs and gases were relaxed in r²SCAN+rVV10. RPBE and rev-vdW-DF2 are single points on the r²SCAN+rVV10 structures and lattice, and of those only rev-vdW-DF2 has dispersion. The cell keeps the untreated lattice, so a modified layer can be strained. Energies have no zero-point, thermal or spin–orbit terms, and none is a barrier. Each slab's energy had a search for lower electronic states, spin-polarised ones included. Each gas is the lowest of a few shapes, in each functional's own lowest spin, which needn't be the measured ground state.", "starting_surface": "Ti₃₂Si₆₄, over 156.7 Å². The slab was cut from the bulk crystal, with 4 atomic layers. The lowest 2 are held at the bulk's places. This four-layer slab takes a slight (2×1) distortion, which is calculated and not a measured one. All that, and any count in its name, describes the surface as it was first made. A further search with nothing added, on learned potentials and then in DFT, found a rearranged form, which is the start here. Its energy against the first, in eV a cell, is -1.05 in r²SCAN+rVV10, -0.67 in RPBE and -0.69 in rev-vdW-DF2. Back bonds broken: 12 Si–Ti and 5 Si–Si. New ones: 1 Ti–Ti, 6 Si–Si and 7 Si–Ti. Atoms other than H, N, O, S and halogens that lie over 1.2 Å from the first places that they best match: 5 Si (up to 3.8 Å; 1 lifted, by up to 1.5) and 2 Ti (up to 3.9 Å). Its top, from which heights count, lies 1.5 Å above the first form's. A real surface needn't have this form.", "search": "Basin hopping with short anneals, on the learned potentials PET-MAD-XS and PET-MAD-S (1.6), which have no spin, tried 9,033 structures, with the added atoms on the surface, in its bonds and beneath it. From the lowest, 400 more were tried on another learned potential. In at least one round the lowest there didn't count, as part of its layer had come off or stood too high. The lowest from a search that began on the surface as it was first made was a start and a candidate too. The lowest structures at a neighbouring coverage (after a further search) and with other added elements were also tried here, first on a learned potential. The surface's own atoms could move, but none was added or lost. A structure didn't count if a molecule had come off, if two like added atoms had bonded, if one lay among the held atoms, or if it stood over 6 Å above the starting top. As that limit had refused lower structures here, a last search of 3,504 more, and then on the other potential, allowed 9 Å. DFT calculated 29 of them and relaxed 17, with PET-MAD-S choosing the optimiser's steps. DFT ranked them without spin, apart from the few that had a search for lower states, and then tried 20 of the others again with spin. The lowest in this cell needn't be the real surface's form, nor one that it can reach.", "known_errors": "This surface's values haven't been checked against measurements. On elemental metals, r²SCAN+rVV10 overbound 14 measured adatoms by a mean 12% of their bonds (0.41 eV), and RPBE erred by 5%. Against nine measured enthalpies of reactions among main-group gases, the bare electronic energies were off by a mean 2% (0.16 eV) in r²SCAN+rVV10, 8% in RPBE, 5% in rev-vdW-DF2 and 2% in HSE06. Against four of tungsten's fluorides, which also lack spin–orbit coupling, r²SCAN+rVV10 overbound by a mean 7% (0.9 eV). Removal energies haven't been checked against measurements, and aren't etch rates. They can jump by several eV between coverages, with how well the hole heals. Of about 1,600 whose remaining atoms another calculation also reached, a fifth were over 10% lower with the rest in its lowest known form. RPBE's removal energies can be far below the others'. In one test each on Si, TiN and HfO₂, relaxing the slabs in RPBE at its own volume raised them by 1, 5 and 19% (up to 0.65 eV), which closed under a fifth of that difference. A second search, twice as hard and from another seed, ended over 0.05 eV a cell above or below the first in 3 of 78 plain overlayers, and in 33 of 76 rebuilt layers. Those 33 differed by a median 3% of the mean reaction energy (0.04 eV), and four by over 10%. On the same structures and one k-point, VASP differed from our DFT code by a mean 0.7% in both 173 reaction energies (0.01 eV) and 100 removal energies (0.03 eV). Lower structures can still have been missed. A rebuilt layer's shift of levels depends on the structure that its search ended in, which all the methods share. In 76 such layers a second search moved it by a mean 22% (0.24 eV) in r²SCAN+rVV10, and by up to 2 eV, with a change of sign. It moved 78 plain overlayers' shifts by a mean 4%, and seven of those by 0.05 to 0.5 eV.", "lowest_structure_in_r²SCAN+rVV10": "Back bonds broken in the cell: 41. Added atoms that lie beneath a neighbour: 3. Atoms other than H, N, O, S and halogens that lie over 1.2 Å from the starting places that they best match: 9 Si (up to 6.3 Å; 5 lifted by over 1.5 Å, and at most 4.0) and 3 Ti (up to 9.2 Å; 2 lifted by over 1.5 Å, and at most 6.1). With so many moved, another matching of the atoms could give far fewer broken and new bonds. New bonds among the surface's own atoms: 6 Si–Ti and 13 Si–Si.", "reaction_energies_eV (negative is downhill)": [{"reaction": "1/2 Br₂(g) → Br(surface)", "mean_from_the_starting_surface": {"r²SCAN+rVV10": -1.7, "RPBE": -1.15, "rev-vdW-DF2": -1.55}, "methods_on_its_sign": "they agree", "mean_from_18_to_24_in_the_cell": {"r²SCAN+rVV10": -1.27, "RPBE": -0.8, "rev-vdW-DF2": -1.14}}, {"reaction": "Br(g) → Br(surface)", "mean_from_the_starting_surface": {"r²SCAN+rVV10": -2.87, "RPBE": -2.27, "rev-vdW-DF2": -2.8}, "methods_on_its_sign": "they agree"}, {"reaction": "HBr(g) → Br(surface) + 1/2 H₂(g)", "mean_from_the_starting_surface": {"r²SCAN+rVV10": -1.17, "RPBE": -0.68, "rev-vdW-DF2": -1.11}, "methods_on_its_sign": "they agree"}], "taking_off_an_atom": {"about": "The energy to take one atom of the surface into the gas, alone or with ligands from within 5 Å. PET-MAD-S ranked up to 12 unlike atoms that have enough within that reach, mostly with only their own and the nearest others, and DFT relaxed what the easiest of those left behind. That had no further search, so each value is an upper bound on its reaction's energy in this cell. A lone atom was taken from a modified site. Bonds and moves are net changes, since a like atom can drop into the hole. Only these products were tried.", "from_this_surface": [{"leaves_as": "TiBr₃(g)", "its_unpaired_electrons_in_r²SCAN+rVV10": 1, "energy_eV": {"r²SCAN+rVV10": 1.87, "RPBE": 0.63, "rev-vdW-DF2": 1.87}, "methods_on_the_sign": "they agree", "bonds_cut": {"Ti–Br": 2}, "net_bonds_gained_by_the_rest": {"Si–Br": 1}, "its_ligands": "It had 3 of its 3 ligands already.", "atoms_tried": 1, "largest_move_of_the_rest_Å": 1.01}, {"leaves_as": "TiBr₄(g)", "its_unpaired_electrons_in_r²SCAN+rVV10": 0, "energy_eV": {"r²SCAN+rVV10": 0.49, "RPBE": -1.11, "rev-vdW-DF2": 0.35}, "methods_on_the_sign": "they disagree, though the two with dispersion agree", "bonds_cut": {"Ti–Br": 2}, "its_ligands": "It had 4 of its 4 ligands already.", "atoms_tried": 1, "largest_move_of_the_rest_Å": 0.3}, {"leaves_as": "SiBr₄(g)", "its_unpaired_electrons_in_r²SCAN+rVV10": 0, "energy_eV": {"r²SCAN+rVV10": 0.93, "RPBE": -0.95, "rev-vdW-DF2": 0.79}, "methods_on_the_sign": "they disagree, though the two with dispersion agree", "bonds_cut": {"Si–Br": 1, "Si–Si": 1}, "net_bonds_gained_by_the_rest": {"Si–Br": 1}, "its_ligands": "It had 3 of its 4 ligands, and took 1 from other atoms.", "atoms_tried": 4, "largest_move_of_the_rest_Å": 2.88}], "from_the_starting_surface": [{"leaves_as": "Ti(g)", "its_unpaired_electrons_in_r²SCAN+rVV10": 4, "energy_eV": {"r²SCAN+rVV10": 6.74, "RPBE": 6.46, "rev-vdW-DF2": 7.1}, "methods_on_the_sign": "they agree", "bonds_cut": {"Ti–Ti": 1, "Si–Ti": 6}, "atoms_tried": 8, "largest_move_of_the_rest_Å": 0.59}]}, "the_modified_layer": {"about": "All in r²SCAN+rVV10, as means over each group. For the surface's own atoms, two numbers are the values before and after the modification. Bonds are judged by distance. A back bond joins two of the starting surface's atoms, other than H and terminal groups, and counts as broken once it's 25% longer or another atom has gone into it. ICOHP (more negative for a stronger covalent bond, and not a bond energy) and the bond order ICOBI come from our DFT code's own, still provisional projection, and compare only between bonds of the same elements. Bader's charges are left out where their basins are in doubt. Löwdin's depend on the projection, and show only trends.", "added_atoms": [{"atoms": "8 Br, bonded to 1 Si", "height_over_those_Å": 0.94, "Bader_charge_e": -0.67, "Löwdin_charge_e": -0.13, "Br–Si": {"length_Å": 2.209, "range_Å": [2.18, 2.26], "ICOHP_eV": -6.48, "ICOBI": 0.92}}, {"atoms": "6 Br, bonded to 2 Ti", "height_over_those_Å": 1.36, "Bader_charge_e": -0.57, "Löwdin_charge_e": -0.17, "Br–Ti": {"length_Å": 2.572, "range_Å": [2.51, 2.75], "ICOHP_eV": -2.56, "ICOBI": 0.48}}, {"atoms": "5 Br, bonded to 1 Ti", "height_over_those_Å": 1.52, "Bader_charge_e": -0.49, "Löwdin_charge_e": -0.23, "Br–Ti": {"length_Å": 2.389, "range_Å": [2.33, 2.51], "ICOHP_eV": -3.99, "ICOBI": 0.96}}, {"atoms": "2 Br, bonded to 2 Ti, with at least one of those over 0.6 Å above it", "height_over_those_Å": 0.05, "Bader_charge_e": -0.57, "Löwdin_charge_e": -0.29, "Br–Ti": {"length_Å": 2.658, "range_Å": [2.53, 2.75], "ICOHP_eV": -2.27, "ICOBI": 0.48}}, {"atoms": "1 Br, bonded to 3 Ti", "height_over_those_Å": 0.99, "Bader_charge_e": -0.59, "Löwdin_charge_e": -0.11, "Br–Ti": {"length_Å": 2.739, "range_Å": [2.66, 2.8], "ICOHP_eV": -1.65, "ICOBI": 0.31}}, {"atoms": "1 Br, bonded to 1 Si, with at least one of those over 0.6 Å above it", "height_over_those_Å": -1.33, "Bader_charge_e": -0.67, "Löwdin_charge_e": -0.17, "Br–Si": {"length_Å": 2.229, "ICOHP_eV": -6.28, "ICOBI": 0.89}}, {"atoms": "1 Br, bonded to 1 Si and 1 Ti", "height_over_those_Å": 1.14, "Bader_charge_e": -0.67, "Löwdin_charge_e": -0.09, "Br–Si": {"length_Å": 2.285, "ICOHP_eV": -5.25, "ICOBI": 0.73}, "Br–Ti": {"length_Å": 2.778, "ICOHP_eV": -1.68, "ICOBI": 0.3}}], "lowest_and_highest_added_atom_over_the_starting_top_Å": [-1.37, 6.07], "mean_distance_to_the_nearest_like_added_atom_Å": {"Br": 3.4}, "the_surface's_atoms": [{"atoms": "1 lifted Si, bonded to 1 Br of the added atoms", "rise_Å": 3.18, "Bader_charge_e": [-0.81, 0.8], "change_of_Löwdin_charge_e": 0.58, "back_bonds_an_atom": {"before": 5.0, "kept": 0.0, "broken": 5.0, "new": {"Si": 3.0}}}, {"atoms": "3 lifted Si, bonded to 3 Br of the added atoms", "rise_Å": 3.76, "Bader_charge_e": [-0.49, 1.84], "change_of_Löwdin_charge_e": 0.9, "back_bonds_an_atom": {"before": 4.7, "kept": 0.0, "broken": 4.7, "new": {"Si": 1.0}}}, {"atoms": "5 Ti, bonded to 1 Br of the added atoms", "rise_Å": 0.06, "Bader_charge_e": [1.26, 1.31], "change_of_Löwdin_charge_e": 0.04, "back_bonds_an_atom": {"before": 8.8, "kept": 8.0, "broken": 0.8, "new": {"Si": 0.6}}, "kept_back_bonds": {"to": "Si", "length_Å": [2.68, 2.72], "ICOHP_eV": [-1.66, -1.57], "ICOBI": [0.317, 0.306]}}, {"atoms": "5 Ti, bonded to 2 Br of the added atoms", "rise_Å": 0.05, "Bader_charge_e": [1.24, 1.38], "change_of_Löwdin_charge_e": 0.02, "back_bonds_an_atom": {"before": 7.0, "kept": 5.0, "broken": 2.0, "new": {"Si": 0.6}}, "kept_back_bonds": {"to": "Si, Ti", "length_Å": [2.643, 2.661], "ICOHP_eV": [-1.82, -1.78], "ICOBI": [0.384, 0.376]}}, {"atoms": "2 lifted Ti, bonded to 5 Br of the added atoms", "rise_Å": 4.18, "Bader_charge_e": [1.25, 1.74], "change_of_Löwdin_charge_e": 0.25, "back_bonds_an_atom": {"before": 6.5, "kept": 1.0, "broken": 5.5}, "kept_back_bonds": {"to": "Si", "length_Å": [2.628, 2.6], "ICOHP_eV": [-2.03, -2.14], "ICOBI": [0.44, 0.516]}}], "broken_back_bonds_in_the_cell": 41}, "levels_eV": {"work_function_before_and_after": {"r²SCAN+rVV10": [4.5, 5.59], "RPBE": [4.3, 5.33], "rev-vdW-DF2": [4.58, 5.58]}, "its_change": {"r²SCAN+rVV10": 1.09, "RPBE": 1.03, "rev-vdW-DF2": 0.99}}, "other_structures": {"others_that_r²SCAN+rVV10_relaxed_to_within_0.01_to_0.2_eV_a_cell": 0, "some_with_other_sites_or_bonds (which needn't be the next lowest)": [{"r²SCAN+rVV10_energy_above_this_one_eV_a_cell": 1.89, "added_atoms": "10 Br bonded to 1 Si; 7 Br bonded to 2 Ti; 2 Br bonded to 1 Si and 1 Ti; 2 Br bonded to 1 Si, with at least one of those over 0.6 Å above it; 2 Br bonded to 3 Ti; 1 Br bonded to 1 Si and 1 Ti, with at least one of those over 0.6 Å above it. Broken bonds of the surface's own: 47. New ones: 21."}]}, "structure": {"about": "Relaxed in r²SCAN+rVV10, in Cartesian Å, and without its 48 deepest atoms.", "cell": [[12.547, 0.0, 0.0], [-1.763, 12.492, 0.0], [0.0, 0.0, 26.0]], "added": ["Br 5.48 9.63 16.04", "Br 5.38 5.50 15.93", "Br 7.58 0.79 15.59", "Br 2.77 11.63 14.94", "Br 1.80 5.29 14.70", "Br 4.09 2.56 14.19", "Br 7.70 7.35 14.12", "Br 7.74 3.81 13.81", "Br 7.32 11.03 13.36", "Br 3.98 7.79 13.09", "Br 0.83 9.71 13.08", "Br 10.61 7.49 12.53", "Br 4.33 11.18 11.95", "Br 1.57 3.23 11.88", "Br 1.25 6.61 11.21", "Br 6.78 8.56 11.02", "Br 8.45 1.05 10.98", "Br 5.47 3.20 10.88", "Br 9.40 10.88 10.83", "Br 8.92 4.83 10.60", "Br 10.82 1.79 8.82", "Br 2.75 2.61 8.82", "Br -0.35 4.87 8.72", "Br -0.78 12.28 8.61"], "others": ["Ti 5.09 11.35 14.52", "Si 6.42 5.56 13.97", "Si 3.04 4.23 13.21", "Si 4.69 5.79 12.31", "Si -0.14 8.37 11.67", "Ti 6.66 11.05 10.68", "Si 4.94 6.24 9.91", "Si -0.36 9.24 9.56", "Si 3.52 8.09 8.94", "Ti 5.94 8.61 8.61", "Si 5.09 11.13 8.55", "Ti 4.89 3.91 8.54", "Ti 8.57 0.71 8.48", "Ti 1.14 7.06 8.47", "Si 6.78 6.03 8.41", "Ti 10.14 10.33 8.40", "Si 10.91 7.75 8.38", "Ti 9.53 5.50 8.37", "Si 7.53 10.72 8.31", "Si 8.50 7.84 8.29", "Si 1.53 9.60 8.22", "Si 3.27 5.81 8.12", "Si 6.78 2.36 8.05", "Si 2.53 11.73 8.05", "Si 5.39 9.90 6.39", "Ti 6.26 0.02 6.36", "Ti 7.21 4.62 6.35", "Ti 11.66 6.26 6.35", "Si 6.28 7.28 6.34", "Ti 2.68 3.14 6.32", "Ti -0.02 10.99 6.31", "Ti 10.76 1.55 6.31", "Si 10.77 8.93 6.29", "Ti 3.60 7.81 6.29", "Si 7.21 11.97 6.28", "Si 0.79 8.41 6.27", "Ti 8.07 9.34 6.26", "Si 4.57 5.18 6.26", "Si 9.91 4.15 6.26", "Si 5.32 2.62 6.26", "Si 3.43 0.57 6.23", "Si 8.16 2.03 6.22", "Si 1.76 5.87 6.22", "Si 8.96 6.75 6.22", "Si 1.00 1.17 6.21", "Si -0.11 3.51 6.18", "Si 9.75 11.45 6.18", "Si 2.94 10.29 6.16"]}, "run_times": ["r²SCAN+rVV10 relaxation of the starting surface in our DFT code, with other functionals' single points, 2 runs (96 atoms): 1,681 to 2,673 s each on 16 vCPUs (AMD EPYC, Intel Xeon).", "r²SCAN+rVV10 relaxations of a gas in our DFT code, with other functionals' single points, 8 runs (1 to 5 atoms): 29 to 625 s each on 8 vCPUs (AMD EPYC, AMD EPYC 9755, Intel Xeon).", "r²SCAN+rVV10 relaxations with the treatment undone, in our DFT code (96 atoms): 176 s on 32 vCPUs (AMD EPYC 9755).", "r²SCAN+rVV10 relaxations of the surfaces that products leave behind, in our DFT code, with other functionals' single points, 2 runs (95 to 115 atoms): 4,772 to 10,070 s each on 32 vCPUs (AMD EPYC 9755, Intel Xeon).", "basin hopping on the learned potentials PET-MAD-XS and PET-MAD-S (1.6), 5 runs (120 atoms): 604 to 5,011 s each on 16 vCPUs (AMD EPYC).", "random changes to structures, with no calculation, 3 runs: 7 to 8 s each on 4 vCPUs (AMD EPYC, Intel Xeon).", "relaxations with a learned potential, and not DFT, 5 runs (120 atoms): 2 to 36 s each on one shared H100.", "r²SCAN+rVV10 relaxations of a coverage's candidates in our DFT code, with other functionals' single points, 6 runs (120 atoms): 293 to 18,491 s each on 32 vCPUs (AMD EPYC 9755, Intel Xeon)."]}